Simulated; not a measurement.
{"material": "amorphous SiO₂/largely crystalline HfO₂ with an oxide layer of 75% Mo and 25% Tc", "family": "dipole layers between amorphous silica and largely crystalline hafnia", "design": {"dopant": "Tc", "codopant": "Mo", "share": 75}, "added_cations_1e14_per_cm2": {"Mo": 5.44, "Tc": 1.81}, "method": "Learned potentials made this structure. NEP89 quenched the two films, and PET-MAD relaxed them, and then, with every mass set to 25 u, melted the middle of the stack at 5000 K, held it at 3200 K for 4.5 ps, cooled it to 1400 K in 9 ps and then to 100 K, and relaxed it. r²SCAN at 500 eV (PAW, Γ point, dipole correction) then relaxed it for up to 12 steps, towards 0.12 eV/Å. Atoms tagged 0 stayed where the potentials put them, and those tagged 2 moved as one body. The undoped stacks' and crystalline oxides' values were calculated beforehand in the DFT code, with the same PAW files. A threshold shift is the vacuum step of a blank, which is the same stack with a layer of HfO₂, less this stack's. In trials with Tc alone, no chain of bonds joined the silica to the hafnia in 8 of 11 cells. The shift of such a cell is that of two separate faces with the oxide between them, and not of a bonded gate stack.", "check_against_measurements": "This method missed its check: for six elements, differences between mean shifts were 0.32 V off, where 0.25 was allowed and predicting no change gives 0.44. That supports a large change's direction, and not its size. The other quantities are unchecked. No measured shift was compared for Mo. No measured shift was compared for Tc.", "limits": "There is no silicon channel, gate metal or fixed charge, and the layer was put at the interface by hand. The potentials have no explicit long-range electrostatics. PET-MAD's energies favour large dipoles more than r²SCAN's do, so it probably exaggerates differences between layers. The slab's free faces can set its gap. The melt's height is fixed by an assumed volume for each oxide, which the added thickness mostly repeats.", "note": "This is one small glass. Its step scatters from glass to glass by 0.6 to 1.2 V, depending on the layer, so only the mean of many is a prediction. A state's shares are as the DFT code divides it among the atoms, and another division would give other shares.", "zero_of_the_shifts": "The blank only adds HfO₂ to HfO₂, which should shift nothing, yet its vacuum step lies 0.26 ± 0.05 V from that of the stack with no layer, for an unknown cause. So the zero of these shifts is unsure by about that much, and those from the blank were mostly more negative than the measured ones.", "r2SCAN": {"vacuum_step_hafnia_less_silica_eV": 0.149, "slab_gap_eV": 1.513, "highest_filled_state_shares": {"Si": 0.0, "O": 0.96, "Hf": 0.04, "Tc": 0.0, "Mo": 0.0}, "lowest_empty_state_shares": {"Si": 0.0, "O": 0.49, "Hf": 0.02, "Tc": 0.46, "Mo": 0.03}, "threshold_shift_V": -1.111, "largest_force_left_eV_per_angstrom": 0.126, "dopants": {"Mo": {"effective_coordination_number": 3.96, "oxygen_bond_angstrom": 1.773, "share_of_its_oxygens_on_Si": 0.04, "share_of_its_oxygens_on_Hf": 0.75}, "Tc": {"effective_coordination_number": 3.84, "oxygen_bond_angstrom": 1.707, "share_of_its_oxygens_on_Si": 0.12, "share_of_its_oxygens_on_Hf": 0.25}}, "Si_O_Si_bridges": 47, "oxygens_on_one_Si": 2, "O_O_bonds": 0}, "structure_from_the_learned_potentials": {"cell_angstrom": [10.5, 10.5, 31.0], "elements": "Si O Si O O Si Si O Si O O O O Si O Si O O O O Si O Si O O Si Si Si O O O O Si O O Si O O O Si O O O Si O Si O O O O O O O Si Si O O O O O O O Si Si Si O Si O O Si O O Hf Hf Hf Hf Hf O O O Hf Hf O Hf Hf O O O O O O Hf O O O O O O Hf Hf O Hf O O O O O O Hf O O O Hf O Hf O Hf Hf O O O O O Hf O Hf O O O O O Hf Hf O Hf Hf O O O O O O O O O O O Tc Mo O O O Mo Mo O Mo O O O O Tc O O O O O Mo O O O O O O O Mo O O", "tags": "111100101001000000000101111000010101001010100010101100110001111111110011222122222111221121121212111112121112121222121121221212121221122121112122111111111111111111111111111111111", "positions_angstrom": [[7.025, 4.743, 8.939], [5.224, 2.109, 11.615], [1.425, 0.822, 11.404], [1.175, 9.883, 12.167], [0.617, 8.298, 5.587], [5.634, 7.336, 8.267], [4.664, 3.258, 10.568], [6.863, 6.361, 8.717], [10.274, 9.145, 11.735], [8.092, 10.269, 7.663], [0.619, 5.64, 5.722], [5.044, 8.055, 9.561], [3.835, 1.949, 5.096], [0.667, 4.243, 6.552], [4.625, 6.351, 7.441], [8.202, 0.136, 6.068], [4.425, 3.103, 7.338], [7.179, 9.641, 5.257], [0.771, 4.534, 8.151], [8.822, 2.155, 8.297], [4.677, 1.736, 8.176], [5.714, 4.08, 9.642], [8.435, 2.931, 6.93], [2.471, 8.693, 9.548], [7.036, 7.073, 14.17], [2.952, 5.755, 11.23], [4.258, 0.834, 11.986], [1.352, 7.004, 6.183], [7.817, 1.752, 5.946], [5.42, 7.312, 5.095], [9.778, 3.491, 6.23], [10.375, 9.142, 10.087], [3.579, 0.453, 5.739], [8.301, 2.548, 12.08], [2.006, 3.444, 6.12], [3.8, 8.512, 10.47], [9.753, 10.49, 5.588], [1.272, 7.04, 7.816], [3.593, 7.243, 11.487], [5.799, 8.831, 5.661], [4.232, 9.941, 11.143], [2.869, 7.014, 5.634], [2.744, 1.458, 12.075], [7.788, 0.97, 8.711], [6.238, 1.427, 8.5], [0.658, 9.84, 6.084], [8.14, 4.432, 10.101], [2.009, 0.063, 5.53], [0.037, 6.203, 10.053], [0.725, 9.852, 7.693], [8.12, 0.712, 10.249], [9.108, 10.185, 12.263], [3.978, 0.544, 7.317], [3.627, 3.347, 5.942], [0.07, 6.133, 11.679], [1.64, 0.58, 9.814], [5.976, 8.555, 7.254], [4.214, 4.76, 5.343], [7.401, 4.099, 7.453], [1.579, 5.694, 12.11], [10.145, 7.612, 12.226], [3.92, 2.193, 9.554], [8.266, 4.135, 11.698], [1.152, 5.885, 8.934], [9.001, 1.168, 11.539], [3.849, 4.399, 11.409], [1.178, 9.642, 9.22], [9.53, 5.008, 12.213], [4.566, 9.791, 5.178], [4.319, 6.324, 5.838], [0.054, 1.686, 11.469], [2.577, 5.695, 9.65], [6.898, 4.378, 24.373], [9.485, 2.625, 25.472], [4.235, 9.628, 25.464], [6.678, 5.49, 17.839], [9.487, 9.625, 25.469], [8.338, 0.879, 25.897], [5.489, 6.126, 23.889], [2.767, 6.127, 24.084], [1.651, 4.378, 24.376], [2.411, 6.15, 21.255], [1.52, 1.275, 19.634], [4.66, 3.714, 19.879], [9.484, 6.124, 25.471], [5.529, 4.381, 25.848], [6.392, 7.972, 22.107], [0.602, 9.328, 20.212], [0.278, 7.88, 25.838], [6.026, 5.392, 19.775], [10.043, 3.371, 15.3], [1.651, 7.878, 24.368], [6.937, 4.695, 12.512], [8.337, 4.378, 25.9], [1.56, 0.876, 22.27], [0.278, 4.374, 25.846], [4.395, 2.882, 14.713], [9.446, 4.029, 21.485], [6.402, 1.874, 18.128], [10.161, 0.42, 19.275], [0.561, 3.758, 19.535], [6.9, 7.873, 24.37], [8.314, 6.446, 21.115], [2.764, 2.63, 24.088], [3.103, 5.005, 19.089], [8.716, 9.357, 20.03], [0.898, 5.366, 17.226], [0.24, 2.62, 23.89], [7.906, 2.53, 21.607], [8.019, 6.124, 24.078], [6.947, 0.847, 22.22], [5.485, 2.636, 23.888], [6.901, 0.878, 24.37], [2.764, 9.629, 24.076], [1.278, 2.638, 21.321], [5.527, 0.88, 25.837], [1.254, 8.072, 18.649], [2.049, 9.577, 21.544], [8.338, 7.871, 25.897], [6.916, 4.262, 22.246], [8.014, 2.63, 24.083], [3.088, 7.882, 25.895], [5.619, 3.776, 17.923], [4.235, 2.63, 25.474], [6.624, 2.607, 20.085], [1.649, 0.878, 24.37], [6.068, 9.892, 19.661], [3.088, 0.876, 25.895], [3.912, 10.045, 21.263], [0.237, 9.629, 23.884], [5.529, 7.878, 25.841], [6.142, 6.007, 21.691], [2.758, 0.857, 18.043], [3.087, 4.381, 25.905], [4.236, 6.128, 25.474], [5.729, 9.806, 21.764], [5.487, 9.624, 23.881], [1.56, 4.514, 22.118], [1.281, 9.94, 17.899], [7.843, 2.986, 16.978], [0.244, 6.123, 23.891], [4.362, 8.683, 15.24], [0.278, 0.873, 25.844], [8.011, 9.625, 24.088], [4.617, 5.94, 13.725], [8.185, 6.152, 16.494], [3.02, 0.801, 15.935], [6.236, 5.604, 13.963], [7.476, 9.205, 18.828], [9.565, 1.618, 20.756], [3.18, 2.892, 20.839], [2.733, 7.739, 19.921], [8.773, 7.824, 16.363], [4.513, 1.252, 15.097], [7.19, 7.466, 18.792], [9.458, 5.405, 20.348], [9.816, 8.028, 17.82], [5.232, 6.788, 17.193], [4.061, 9.612, 17.852], [6.364, 4.772, 15.447], [9.271, 2.227, 16.247], [5.835, 1.061, 16.288], [1.901, 7.761, 22.319], [7.471, 9.054, 16.791], [4.242, 5.415, 21.461], [4.75, 0.384, 13.483], [4.073, 8.149, 16.819], [0.522, 6.362, 20.026], [10.359, 1.716, 17.528], [9.639, 8.152, 14.96], [8.838, 0.935, 15.267], [2.312, 2.835, 17.358], [8.091, 0.577, 18.305], [2.402, 7.542, 16.979], [1.688, 4.24, 18.226], [8.584, 4.986, 18.879], [4.471, 1.712, 18.775]]}, "structure_after_r2SCAN": {"cell_angstrom": [10.5, 10.5, 31.0], "elements": "Si O Si O O Si Si O Si O O O O Si O Si O O O O Si O Si O O Si Si Si O O O O Si O O Si O O O Si O O O Si O Si O O O O O O O Si Si O O O O O O O Si Si Si O Si O O Si O O Hf Hf Hf Hf Hf O O O Hf Hf O Hf Hf O O O O O O Hf O O O O O O Hf Hf O Hf O O O O O O Hf O O O Hf O Hf O Hf Hf O O O O O Hf O Hf O O O O O Hf Hf O Hf Hf O O O O O O O O O O O Tc Mo O O O Mo Mo O Mo O O O O Tc O O O O O Mo O O O O O O O Mo O O", "tags": "111100101001000000000101111000010101001010100010101100110001111111110011222122222111221121121212111112121112121222121121221212121221122121112122111111111111111111111111111111111", "positions_angstrom": [[7.024, 4.739, 8.938], [5.226, 2.094, 11.619], [1.452, 0.805, 11.431], [1.182, 9.86, 12.168], [0.617, 8.298, 5.587], [5.634, 7.336, 8.267], [4.667, 3.241, 10.573], [6.863, 6.361, 8.717], [10.277, 9.135, 11.734], [8.092, 10.269, 7.663], [0.619, 5.64, 5.722], [5.046, 8.061, 9.56], [3.835, 1.949, 5.096], [0.667, 4.243, 6.552], [4.625, 6.351, 7.441], [8.202, 0.136, 6.068], [4.425, 3.103, 7.338], [7.179, 9.641, 5.257], [0.771, 4.534, 8.151], [8.822, 2.155, 8.297], [4.677, 1.736, 8.176], [5.717, 4.071, 9.646], [8.435, 2.931, 6.93], [2.487, 8.704, 9.562], [7.067, 7.083, 14.007], [2.953, 5.744, 11.233], [4.294, 0.813, 12.069], [1.352, 7.004, 6.183], [7.817, 1.752, 5.946], [5.42, 7.312, 5.095], [9.778, 3.491, 6.23], [10.388, 9.146, 10.085], [3.579, 0.453, 5.739], [8.322, 2.544, 12.063], [2.006, 3.444, 6.12], [3.813, 8.512, 10.493], [9.753, 10.49, 5.588], [1.272, 7.04, 7.816], [3.604, 7.227, 11.486], [5.799, 8.831, 5.661], [4.252, 9.92, 11.208], [2.869, 7.014, 5.634], [2.77, 1.416, 12.128], [7.788, 0.97, 8.711], [6.238, 1.427, 8.5], [0.658, 9.84, 6.084], [8.158, 4.416, 10.071], [2.009, 0.063, 5.53], [0.04, 6.203, 10.052], [0.725, 9.852, 7.693], [8.143, 0.71, 10.243], [9.115, 10.179, 12.259], [3.978, 0.544, 7.317], [3.627, 3.347, 5.942], [0.068, 6.128, 11.679], [1.656, 0.581, 9.834], [5.976, 8.555, 7.254], [4.214, 4.76, 5.343], [7.401, 4.099, 7.453], [1.577, 5.687, 12.104], [10.14, 7.604, 12.216], [3.921, 2.189, 9.55], [8.272, 4.126, 11.668], [1.154, 5.884, 8.935], [9.024, 1.162, 11.537], [3.843, 4.383, 11.404], [1.191, 9.65, 9.226], [9.526, 5.0, 12.202], [4.566, 9.791, 5.178], [4.319, 6.324, 5.838], [0.079, 1.672, 11.489], [2.577, 5.693, 9.653], [7.296, 4.545, 24.616], [9.884, 2.792, 25.715], [4.634, 9.794, 25.708], [7.055, 5.67, 18.06], [9.886, 9.792, 25.712], [8.737, 1.046, 26.14], [5.887, 6.293, 24.132], [3.166, 6.294, 24.327], [2.05, 4.545, 24.619], [2.799, 6.323, 21.483], [1.941, 1.543, 19.795], [5.085, 3.948, 20.138], [9.883, 6.291, 25.714], [5.928, 4.548, 26.091], [6.844, 8.129, 22.383], [1.161, 9.628, 20.508], [0.677, 8.047, 26.081], [6.468, 5.629, 19.996], [10.399, 3.613, 15.453], [2.05, 8.045, 24.611], [6.918, 4.686, 12.428], [8.736, 4.545, 26.143], [2.007, 1.101, 22.513], [0.677, 4.54, 26.089], [4.501, 2.87, 14.796], [9.798, 4.19, 21.652], [6.699, 2.084, 18.258], [10.615, 0.679, 19.456], [0.987, 3.986, 19.762], [7.299, 8.04, 24.613], [8.683, 6.585, 21.256], [3.163, 2.797, 24.331], [3.539, 5.075, 19.197], [9.462, 9.373, 19.758], [1.378, 5.33, 17.301], [0.639, 2.787, 24.133], [8.266, 2.691, 21.8], [8.418, 6.291, 24.321], [7.343, 1.018, 22.449], [5.884, 2.803, 24.131], [7.3, 1.045, 24.613], [3.163, 9.796, 24.319], [1.73, 2.844, 21.541], [5.926, 1.046, 26.08], [1.584, 8.266, 18.977], [2.51, 9.789, 21.914], [8.737, 8.038, 26.14], [7.296, 4.42, 22.46], [8.412, 2.797, 24.326], [3.487, 8.049, 26.138], [5.962, 3.99, 18.138], [4.634, 2.796, 25.717], [7.014, 2.788, 20.247], [2.047, 1.045, 24.613], [6.663, 9.92, 19.973], [3.486, 1.043, 26.138], [4.356, 10.15, 21.486], [0.636, 9.796, 24.127], [5.927, 8.045, 26.084], [6.566, 6.184, 21.941], [3.164, 0.962, 18.259], [3.486, 4.548, 26.148], [4.635, 6.295, 25.717], [6.179, 9.949, 22.005], [5.886, 9.791, 24.124], [1.947, 4.69, 22.35], [1.542, 10.136, 18.118], [8.143, 3.211, 17.047], [0.642, 6.29, 24.134], [4.698, 8.791, 15.521], [0.677, 1.04, 26.087], [8.41, 9.792, 24.331], [4.628, 5.893, 13.746], [8.339, 6.256, 16.494], [3.338, 0.777, 16.139], [6.272, 5.609, 13.9], [7.964, 9.4, 18.87], [9.923, 1.76, 20.97], [3.623, 3.076, 21.08], [3.144, 7.769, 20.054], [9.273, 7.781, 16.479], [4.753, 1.264, 15.212], [7.666, 7.656, 18.777], [9.848, 5.548, 20.506], [10.461, 7.662, 17.796], [5.538, 6.883, 17.435], [4.444, 9.72, 18.141], [6.535, 4.768, 15.338], [9.612, 2.48, 16.395], [6.122, 1.241, 16.382], [2.342, 7.914, 22.552], [8.235, 9.26, 16.896], [4.652, 5.583, 21.639], [4.85, 0.408, 13.55], [4.385, 8.254, 17.102], [0.884, 6.578, 20.306], [10.654, 2.033, 17.744], [10.041, 8.019, 15.004], [9.246, 1.169, 15.421], [2.742, 2.866, 17.499], [8.352, 0.808, 18.459], [2.703, 7.725, 17.247], [2.126, 4.278, 18.382], [8.986, 5.151, 19.014], [4.859, 1.829, 18.968]]}, "run_times": ["melt and quench of 2 cells with the learned potential PET-MAD, 64 runs (177 atoms): 2,484 to 8,202 s each on 4 vCPUs (AMD EPYC, Intel Xeon).", "r²SCAN relaxation, 128 runs (177 atoms): 149 to 1,150 s each on 16 vCPUs (AMD EPYC, Intel Xeon).", "HSE06 single point, 4 runs (177 atoms): 838 to 1,922 s each on 16 vCPUs (AMD EPYC, Intel Xeon)."]}